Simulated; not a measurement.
{"formula": "LaY2Al2", "space_group": "P4/mbm", "property": "relaxed structure and formation energy", "method": {"name": "r²SCAN", "program": "dft", "known_error": "On alloys and other crystals with few anions or none in our tests, it missed measured formation enthalpies by 0.05 eV per atom and volumes by 1.5% on average. Its competing phases and elements may have used any of our builds. Put on one zero, their energies agreed within 0.13 meV per atom in nine of ten, but about one magnetic run in fifty ended in another state."}, "notes": ["A learned potential took the relaxation's first steps, and DFT finished it. No distortion of lower symmetry was looked for, except any that an order of spins or orbitals brings, so the crystal may be unstable against one.", "The hull is built from a list of measured and predicted phases of these elements, in the same method. Most of those were relaxed by a learned potential and then loosely by DFT, which in a few left the potential's cell as it was.", "In our tests the cohesive energies of 22 transition metals missed by 0.4 eV per atom on average, and a compound carries its elements' errors in proportion.", "The states at the Fermi level are averaged over about 0.1 eV.", "The formation energy is relative to double hcp La, hcp Y (ferromagnetic in r²SCAN, unlike the real metal; the moments lower that metal by about 40 meV per Y atom) and fcc Al.", "Our list of phases has no other structure of this formula, so none was compared."], "caution": "Some of these results are doubtful; see the notes after them.", "structure": {"cell": {"a": 8.583, "c": 3.699}, "sites": [["La", "2a", 0, 0, 0], ["Y", "4h", 0.1798, 0.6798, 0.5], ["Al", "4g", 0.3873, 0.8873, 0]], "relaxed_in": "r²SCAN", "before_relaxation": {"source": "a calculated one from the Alexandria database", "space_group": "P4/mbm", "cell": {"a": 8.604, "c": 3.657}, "sites": [["La", "2a", 0, 0, 0], ["Y", "4h", 0.1796, 0.6796, 0.5], ["Al", "4g", 0.3872, 0.8872, 0]]}}, "values": {"formation_energy_eV_per_atom": -0.323, "energy_above_hull_meV_per_atom": 71, "cohesive_energy_eV_per_atom": 4.19, "band_gap_eV": 0.0, "states_at_fermi_level_per_eV_per_atom": 0.85, "unenhanced_sommerfeld_coefficient_mJ_per_K2_per_mol_of_atoms": 2.0, "density_g_per_cm3": 4.52, "volume_Å3_per_atom": 27.25, "magnetic_order": "antiferromagnetic", "kind_of_order_is_decided_in_this_method": true, "net_moment_μB_per_formula_unit": 0.0, "dimensions_of_bonding": 3, "is_polar": false, "nearest_neighbours_Å": {"Al–Al": 2.74, "Y–Al": 3.13, "La–Al": 3.46}, "neighbours": {"La": "4 Al at 3.46 Å, 8 Y at 3.65 Å and 2 La at 3.70 Å", "Y": "6 Al (2 at 3.13 and 4 at 3.17 Å), 4 La at 3.65 Å and 2 Y at 3.70 Å", "Al": "1 Al at 2.74 Å, 6 Y (2 at 3.13 and 4 at 3.17 Å) and 2 La at 3.46 Å"}, "lowest_mixture_of_other_formulas": [{"formula": "Y3Al2", "space_group": "I4/mcm", "share_of_atoms": 0.667, "formation_energy_eV_per_atom": -0.4, "structure_is_by_analogy": true}, {"formula": "LaAl", "space_group": "Cmcm", "share_of_atoms": 0.2, "formation_energy_eV_per_atom": -0.466, "structure_is_from": "the Materials Project"}, {"formula": "La3Al", "space_group": "P6_3/mmc", "share_of_atoms": 0.133, "formation_energy_eV_per_atom": -0.259, "structure_is_from": "the Materials Project"}], "energy_above_that_mixture_meV_per_atom": 71}, "notes_on_the_results": {"notes": ["DFT often gives a metal weak moments that the real one lacks, so this one's may not be real."]}, "run_times": {"relaxation_and_ground_state": ["The learned potential PET-MAD, first guess at the structure, which DFT may not use (10 atoms): 20 s on 4 vCPUs (Intel Xeon).", "r²SCAN single point, 6 runs (10 atoms): from 8 s (112 k-points, light settings) to 17 s (112 k-points, spin-polarised, light settings) on 4 vCPUs (AMD EPYC), summing to 73 s.", "r²SCAN single point, 7 runs (spin-polarised): from 12 s (10 atoms, 112 k-points, light settings) to 41 s (40 atoms, 36 k-points, light settings) on 16 vCPUs (AMD EPYC), summing to 2.6 min.", "r²SCAN relaxation (10 atoms, 126 k-points, 5 steps): 16 s on 4 vCPUs (AMD EPYC).", "r²SCAN single point with band energies (10 atoms, 350 k-points, bands at 134 k-points, spin-polarised): 25 s on 16 vCPUs (AMD EPYC).", "Together these used 56 vCPU-minutes."]}}